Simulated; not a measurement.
{"formula": "InGaTeO6", "space_group": "P-31c", "property": "refractive index and optical absorption", "method": {"name": "r²SCAN by independent particles, moved to HSE06's gap, without excitons, local fields, phonons or spin–orbit coupling", "program": "dft", "known_error": "In our tests on 54 crystals with direct gaps over 1.2 eV, it missed the refractive index measured below the gap by 3% on average, while Abbe numbers were about a quarter too high, and absorption near the edge was often only half the measured."}, "notes": ["If p, d or f levels of Te form a band edge, spin–orbit coupling mixes them, which can brighten a weak or forbidden transition, though not one that parity forbids, and can shrink the spread between polarisations.", "The onsets share the error of HSE06's gap. In our tests on 31 oxides and halides of Zn, Cd, Ga, In, Ge, Sn or Sb, HSE06's gap was nearly always narrower than the measured one, by 0.55 eV on average.", "The remaining notes are on the crystal's structure and ground state.", "The gap of an oxide of Zn, Cd, In or tetravalent Sn in r²SCAN is often half the real one."], "structure": {"cell": {"a": 5.081, "c": 9.195}, "sites": [["In", "2b", 0, 0, 0], ["Ga", "2c", "1/3", "2/3", 0.25], ["Te", "2d", "2/3", "1/3", 0.25], ["O", "12i", 0.0073, 0.36, 0.6351]], "relaxed_in": "r²SCAN", "starting_structure": "a calculated one from the Alexandria database"}, "values": {"refractive_index_at_long_wavelengths": 1.93, "electronic_permittivity": 3.71, "refractive_index_at_589_nm": 1.96, "refractive_index_at_589_nm_by_polarisation": {"across c": 1.98, "along c": 1.93}, "birefringence_at_long_wavelengths": 0.049, "birefringence_at_589_nm": 0.047, "abbe_number": 35, "onset_of_direct_absorption_at_1_per_μm_eV": 3.69, "onset_above_band_gap_eV": 0.29, "onset_of_direct_absorption_at_10_per_μm_eV": 5.46, "direct_absorption_at_589_nm_per_μm": 0, "efficiency_of_an_ideal_solar_cell_0.5_μm_thick_by_direct_absorption_percent": 0.5}, "ground_state": {"method": "r²SCAN", "program": "dft", "energy_above_hull_meV_per_atom": 14, "magnetic_order": "none"}, "notes_on_the_results": {"notes": ["Every transition is moved up by 1.15 eV, which makes the least direct gap 3.57 eV, as in HSE06. The band gap in HSE06 is 3.40 eV, and without phonons nothing is absorbed between the two.", "The transition across r²SCAN's least direct gap, at Γ, is weak: its Kane energy 2|p|²/m is 0.04 eV, as a mean over polarisations (0.06 across c and 0.00 along c). That is summed over the 2 transitions within about 0.03 eV of the lowest. The first transition at that point whose mean Kane energy is 1 eV or more lies 0.06 eV higher.", "Some polarisation reaches 1 per μm at 3.63 eV, and at 4.00 eV all of them do, a spread of 0.37 eV. By axis, it is first reached at 4.00 eV across c and 3.63 eV along c.", "Up to 11 eV, the mean ε₂, smoothed, has a peak of 2.2 at 6.7 eV."]}, "run_times": {"this_property": ["HSE06 single point with band energies (18 atoms, 48 k-points, bands at 3 k-points): 28 s on 16 vCPUs (AMD EPYC).", "r²SCAN single point with independent-particle optics, 2 runs (18 atoms, 75 k-points): 12 s (1 k-point for the optics, 25 empty bands) and 2.9 min (48 empty bands) on 4 vCPUs (AMD EPYC).", "Together these used 20 vCPU-minutes."]}}